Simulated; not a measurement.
{"formula": "Cu7As", "space_group": "Fm-3m", "property": "electric field gradients and quadrupole couplings", "method": {"name": "r²SCAN", "program": "dft", "known_error": "In our tests on 74 crystals, 83 quadrupole couplings of various elements lay typically 10% from the measured ones, and within 25% four times in five, though small ones can be far off."}, "notes": ["The gradients are for atoms at rest. Vzz is the tensor's principal value of largest size. A coupling is the size of eQVzz/h, for the isotope's tabulated quadrupole moment Q (Stone, IAEA, INDC(NDS)-0833, 2021). A site's number counts its element's sites in the structure's order."], "caution": "Some of these results are doubtful; see the notes after them.", "structure": {"cell": {"a": 7.289}, "sites": [["Cu", "4a", 0, 0, 0], ["Cu", "24d", 0, 0.25, 0.25], ["As", "4b", 0.5, 0.5, 0.5]], "relaxed_in": "r²SCAN", "starting_structure": "a calculated one from the Alexandria database"}, "values": {"sites": {"Cu1": {"Vzz_1e21_V_per_m2": 0.0}, "Cu2": {"Vzz_1e21_V_per_m2": 2.47, "asymmetry": 0.92, "Vzz_axis": "along ⟨110⟩ (towards a neighbouring As)", "isotope": "63Cu", "quadrupole_coupling_size_MHz": 13.2, "highest_NQR_line_MHz": 7.44}, "As": {"Vzz_1e21_V_per_m2": 0.0}}}, "ground_state": {"method": "r²SCAN", "program": "dft", "energy_above_hull_meV_per_atom": 52, "magnetic_order": "none"}, "notes_on_the_results": {"notes": ["By Löwdin's projections, Cu2's d orbitals hold 9.78 electrons, and dxy + dx²−y² − (dxz + dyz)/2 − dz² is +0.04, with z along the axis of Vzz. These counts move charge from anions to cations, so they compare only between sites with like neighbours, and to about 0.03 electron. A positive imbalance makes Vzz more positive, but uneven p orbitals, which aren't counted, often outweigh it.", "Where the asymmetry is near 1, Vzz's sign and axis say little.", "The remaining notes are on the crystal's structure and ground state.", "Another structure of this formula, one from OQMD in space group Pmmn, lies 10 meV per atom below the crystal."]}, "run_times": {"this_property": ["r²SCAN single point with electric field gradients, 2 runs (8 atoms): 16 s (2,000 k-points) and 26 s (16×16×16 k-mesh) on 4 vCPUs (Intel Xeon).", "r²SCAN single point (8 atoms, 1,024 k-points): 18 s on 4 vCPUs (Intel Xeon).", "Together these used 4.0 vCPU-minutes."]}}